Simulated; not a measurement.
{"material": "CrB4", "space_group": "Immm (71)", "method": "Plane-wave PAW DFT in our DFT code, on a perfect, fully ordered crystal, which may really be disordered, or stable only at another pressure or temperature. The main method, r²SCAN, relaxed it at 0 K within its space group, and searched its primitive cell for a lower electronic or magnetic state. Its Fermi surface is in r²SCAN, PBEsol, LAK (the meta-GGA of Lebeda, Aschebrock and Kümmel) and HSE06, all from that structure and any moments, with no further search. Spin–orbit coupling is left out unless it's named. The interpolated bands were cut into sheets at a row of energies, for a thermal mean at 295 K, and Chambers's formula was summed over the electrons' semiclassical orbits on them, without magnetic breakdown. Except in any section on phonons, the scattering isn't calculated. Every state is assumed to have either the same mean free path λ or the same relaxation time, whose size then cancels from the weak-field Hall coefficient.", "definitions": "The Hall tensor R is that of E = (R B) × J, and is negative for electrons. Its mean is a third of its trace. The Hall density is 1/|eR|, from that mean, and counts the carriers only for a single round pocket. ρλ is the resistivity times an equal path, and its mean is that of the mean conductivity. The Hall mobility is the size of the mean R over the mean resistivity, so in an anisotropic metal it mixes directions. It's left out where the anisotropy is extreme, or puts it above the mobility for every choice of axes. The ballistic conductance is per area of the named plane. x lies along a, y in the plane of a and b, and z at right angles to both.", "tests": "Our tests, as shares of a Hall tensor's largest component (or of 0.5e-10 m³/C, if that is more), for assumed scattering: in the main method, finer meshes and sheets moved about 4,000 metals' tensors at 0 K by a median 0.3%, about one in 100 by over 10%, and the worst by 56%. Our own sum over the triangles stands in for the orbits where the usual sheets failed, where ρλ differs over tenfold between directions, or where the tensors at 0 and 295 K lie very far apart. In PBEsol, VASP with BoltzTraP2 repeated 131 cells of up to 8 atoms within a median 2.5% for equal paths and 5% for equal times, though a tenth were over about 20% off, and the worst 73%. The finer settings moved the mean transverse magnetoresistance at 100 T nm by a median 0.3% of itself and up to 20%, where it's over 0.001%. HSE06's k-mesh is twice as coarse as the others', and neither it nor the phonons' meshes were tested.", "lab_check": "Our Hall coefficients missed their lab check, which was fixed beforehand for equal paths. In 15 nonmagnetic compounds at room temperature, two of them silicides and none an aluminide, the main method's differed from the measured ones by a median 59%, with one sign wrong, and 5 of 14 elements' signs were wrong too. For equal times the compounds' differed by 57%, with no sign wrong. With the phonons' own scattering they differed by 39%, with no sign wrong, in the 14 that gave a value. Most of the measurements are of films or were read off figures, and three doubtful ones were left out. Other studies of three of our worst misses, which we looked for only afterwards, differ from those used by up to tenfold and lie nearer to ours, so these figures may overstate our errors up to twofold.", "series": ["The B–Cr system: Hall coefficients"], "doubts": ["Some of these results are doubtful; see the notes after them."], "with_the_phonons'_scattering": {"method": "The linearised Boltzmann equation was solved at 295 K, at each functional's own 0 K lattice and without spin–orbit coupling, with harmonic phonons and their couplings from density-functional perturbation theory. It leaves out thermal expansion, anharmonicity, defects and all other scattering. The mean free path is ρλ over the resistivity, averaged over three axes.", "no_result": {"r²SCAN": "Its harmonic phonons have imaginary modes, of up to 20i meV, beside which the scattering has no converged value."}}, "Hall_coefficient_at_295_K_for_assumed_scattering_1e-10_m3_C": {"r²SCAN": {"equal_mean_free_paths": {"field along a": 6.69, "field along b": -3.39, "field along c": -21.4, "mean": -6.04}, "equal_relaxation_times": {"field along a": 9.31, "field along b": -4.3, "field along c": -22.1, "mean": -5.69}}, "PBEsol": {"equal_mean_free_paths": {"field along a": 4.35, "field along b": -5.03, "field along c": -15.1, "mean": -5.26}, "equal_relaxation_times": {"field along a": 8.07, "field along b": -2.29, "field along c": -14.2, "mean": -2.82}}, "LAK": {"equal_mean_free_paths": {"field along a": 7.93, "field along b": -9.35, "field along c": -23.4, "mean": -8.28}, "equal_relaxation_times": {"field along a": 8.33, "field along b": -9.16, "field along c": -23.2, "mean": -8.0}}, "HSE06": {"equal_mean_free_paths": {"field along a": 17.9, "field along b": -0.889, "field along c": -43.5, "mean": -8.82}, "equal_relaxation_times": {"field along a": 14.7, "field along b": -17.4, "field along c": -58.7, "mean": -20.5}}}, "its_mean_for_equal_paths": {"sign": "All 4 methods with a value have it negative, though they share that assumption.", "range_across_methods_1e-10_m3_C": 3.56, "as_percent_of_their_mean_size": 50.0}, "from_that_mean": {"r²SCAN": {"sign": "as of electrons", "Hall_density_1e22_per_cm3": 1.03, "Hall_density_per_atom": 0.0761, "Hall_mobility_for_each_nm_of_path_cm2_V_s": 1.61}, "PBEsol": {"sign": "as of electrons", "Hall_density_1e22_per_cm3": 1.19, "Hall_density_per_atom": 0.0873, "Hall_mobility_for_each_nm_of_path_cm2_V_s": 1.56}, "LAK": {"sign": "as of electrons", "Hall_density_1e22_per_cm3": 0.754, "Hall_density_per_atom": 0.0555, "Hall_mobility_for_each_nm_of_path_cm2_V_s": 2.39}, "HSE06": {"sign": "as of electrons", "Hall_density_1e22_per_cm3": 0.707, "Hall_density_per_atom": 0.0521, "Hall_mobility_for_each_nm_of_path_cm2_V_s": 1.65}}, "by_band_in_r²SCAN_for_equal_paths": {"about": "The bands near the Fermi level, upwards in energy, but for those with next to no part. Two that a screw axis sticks together on a face of the zone count as one.", "bands": [{"percent_of_the_conductivity": 43.8, "part_of_the_mean_Hall_coefficient_1e-10_m3_C": 11.8}, {"percent_of_the_conductivity": 56.2, "part_of_the_mean_Hall_coefficient_1e-10_m3_C": -17.8}]}, "magnetoresistance": {"about": "The rise of the resistivity in a field, in % and to no finer than 0.001, for equal paths. It depends only on the field times the path. A mean is over fields and currents along x, y and z. These values have no lab check.", "transverse_mean": {"r²SCAN": {"100 T nm": 1.7, "1000 T nm": 59.0}, "PBEsol": {"100 T nm": 1.9, "1000 T nm": 58.0}, "LAK": {"100 T nm": 1.8, "1000 T nm": 58.0}, "HSE06": {"100 T nm": 2.6, "1000 T nm": 83.0}}, "longitudinal_mean": {"r²SCAN": {"100 T nm": 0.89, "1000 T nm": 18.0}, "PBEsol": {"100 T nm": 0.93, "1000 T nm": 20.0}, "LAK": {"100 T nm": 1.1, "1000 T nm": 21.0}, "HSE06": {"100 T nm": 0.98, "1000 T nm": 17.0}}, "in_r²SCAN_at_100_T_nm": {"field along x": {"current along x": 1.5, "current along y": 1.4, "current along z": 2.9}, "field along y": {"current along x": 1.5, "current along y": 0.43, "current along z": 1.1}, "field along z": {"current along x": 2.2, "current along y": 1.2, "current along z": 0.75}}}, "Fermi_surface": {"r²SCAN": {"rho_lambda_1e-16_ohm_m2": {"along a": 97.2, "along b": 25.8, "along c": 32.1, "mean": 37.4}, "mean_speed_1e5_m_s": 4.83, "ballistic_conductance_1e15_S_m2": {"(001)": 0.216, "(100)": 0.107, "(010)": 0.256, "(110)": 0.162, "(101)": 0.146, "(011)": 0.238, "(111)": 0.17}}, "PBEsol": {"rho_lambda_1e-16_ohm_m2": {"along a": 82.3, "along b": 22.7, "along c": 30.7, "mean": 33.7}, "mean_speed_1e5_m_s": 4.7, "ballistic_conductance_1e15_S_m2": {"(001)": 0.233, "(100)": 0.123, "(010)": 0.289, "(110)": 0.185, "(101)": 0.161, "(011)": 0.261, "(111)": 0.19}}, "LAK": {"rho_lambda_1e-16_ohm_m2": {"along a": 94.6, "along b": 24.5, "along c": 28.4, "mean": 34.6}, "mean_speed_1e5_m_s": 4.94, "ballistic_conductance_1e15_S_m2": {"(001)": 0.244, "(100)": 0.11, "(010)": 0.274, "(110)": 0.171, "(101)": 0.16, "(011)": 0.254, "(111)": 0.181}}, "HSE06": {"rho_lambda_1e-16_ohm_m2": {"along a": 164.0, "along b": 38.2, "along c": 41.7, "mean": 53.3}, "mean_speed_1e5_m_s": 5.23, "ballistic_conductance_1e15_S_m2": {"(001)": 0.157, "(100)": 0.0649, "(010)": 0.171, "(110)": 0.105, "(101)": 0.103, "(011)": 0.173, "(111)": 0.119}}}, "at_0_K": {"Hall_coefficient_1e-10_m3_C": {"r²SCAN": {"equal_mean_free_paths": {"field along a": 7.05, "field along b": -1.44, "field along c": -22.8, "mean": -5.74}, "equal_relaxation_times": {"field along a": 9.5, "field along b": -3.9, "field along c": -23.0, "mean": -5.8}}, "HSE06": {"equal_mean_free_paths": {"field along a": 16.1, "field along b": -2.42, "field along c": -51.6, "mean": -12.6}, "equal_relaxation_times": {"field along a": 14.6, "field along b": -17.8, "field along c": -69.5, "mean": -24.2}}}, "largest_change_of_a_component_with_finer_meshes_and_sheets_in_r²SCAN": {"equal_mean_free_paths": {"1e-10_m3_C": 0.014, "percent_of_the_largest_component": 0.1}, "equal_relaxation_times": {"1e-10_m3_C": 0.026, "percent_of_the_largest_component": 0.1}}}, "second_code": {"method": "VASP 6.6.1's PBEsol bands on the same structure, interpolated by BoltzTraP2 and summed at 295 K by our own code. That interpolation converges slowly where bands cross, so its values on a coarser mesh are given too.", "no_result": "It ran out of memory."}, "copper_calculated_likewise": {"Hall_coefficient_at_295_K_1e-10_m3_C": {"with_the_phonons'_scattering": {"r²SCAN": -0.399, "PBEsol": -0.389, "RPBE": -0.477}, "equal_mean_free_paths": {"r²SCAN": -0.357, "PBEsol": -0.358, "LAK": -0.35, "HSE06": -0.375}, "equal_relaxation_times": {"r²SCAN": -0.452, "PBEsol": -0.453, "LAK": -0.444, "HSE06": -0.472}}, "transverse_magnetoresistance_at_100_T_nm_percent": {"r²SCAN": 0.027, "PBEsol": 0.027, "LAK": 0.027, "HSE06": 0.028}}, "structure_in_r²SCAN": {"conventional_cell": {"lengths_A": [2.8492, 4.7311, 5.4597], "angles_deg": [90.0, 90.0, 90.0]}, "primitive_vectors_A": [[-1.4246, 2.3655, 2.7298], [1.4246, -2.3655, 2.7298], [1.4246, 2.3655, -2.7298]], "fractional_sites": [["Cr", 0.0, 0.0, 0.0], ["B", 0.5382, 0.3421, 0.1961], ["B", 0.1461, 0.3421, 0.8039], ["B", 0.8539, 0.6579, 0.1961], ["B", 0.4618, 0.6579, 0.8039]]}, "notes_on_the_results": {"doubts": ["Its lattice has imaginary harmonic phonons at 295 K in r²SCAN, of up to 20i meV. Whether the real crystal keeps this structure wasn't calculated.", "In r²SCAN its bands' parts of the mean Hall coefficient for equal paths nearly cancel, so unequal scattering could change even its sign.", "In r²SCAN its ρλ differs 3.8-fold between directions, so a polycrystal's Hall coefficient can lie far from this mean."]}, "run_times": ["r²SCAN relaxation of the crystal, with a search for lower electronic states, in our DFT code (5 atoms): 494 s on 32 vCPUs (AMD EPYC 9755).", "r²SCAN Fermi sheets at 295 K, with their orbits in a magnetic field, in our DFT code (5 atoms): 169 s on 16 vCPUs (AMD EPYC).", "r²SCAN Fermi sheets at 0 K, with their orbits in a magnetic field, in our DFT code, 2 runs (5 atoms): 16 to 121 s each on 16 vCPUs (AMD EPYC, Intel Xeon).", "PBEsol Fermi sheets at 295 K, with their orbits in a magnetic field, in our DFT code (5 atoms): 151 s on 16 vCPUs (AMD EPYC 9755).", "LAK Fermi sheets at 295 K, with their orbits in a magnetic field, in our DFT code (5 atoms): 130 s on 16 vCPUs (Intel Xeon).", "HSE06 Fermi sheets at 295 K, with their orbits in a magnetic field, in our DFT code (5 atoms): 172 s on 16 vCPUs (AMD EPYC).", "HSE06 Fermi sheets at 0 K, with their orbits in a magnetic field, in our DFT code (5 atoms): 45 s on 16 vCPUs (AMD EPYC).", "r²SCAN phonons and their Hall coefficient, in our DFT code (5 atoms): 2,420 s on 32 vCPUs (AMD EPYC)."]}